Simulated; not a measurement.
{"material": "amorphous SiO₂/largely crystalline HfO₂ with an oxide layer of 75% Sn and 25% La", "family": "dipole layers between amorphous silica and largely crystalline hafnia", "design": {"dopant": "Sn", "codopant": "La", "share": 25}, "added_cations_1e14_per_cm2": {"La": 1.81, "Sn": 5.44}, "method": "Learned potentials made this structure. NEP89 quenched the two films, and PET-MAD relaxed them, and then, with every mass set to 25 u, melted the middle of the stack at 5000 K, held it at 3200 K for 4.5 ps, cooled it to 1400 K in 9 ps and then to 100 K, and relaxed it. r²SCAN at 500 eV (PAW, Γ point, dipole correction) then relaxed it for up to 12 steps, towards 0.12 eV/Å. Atoms tagged 0 stayed where the potentials put them, and those tagged 2 moved as one body. The undoped stacks' and crystalline oxides' values were calculated beforehand in the DFT code, with the same PAW files. A threshold shift is the vacuum step of a blank, which is the same stack with a layer of HfO₂, less this stack's.", "check_against_measurements": "This method missed its check: for six elements, differences between mean shifts were 0.32 V off, where 0.25 was allowed and predicting no change gives 0.44. That supports a large change's direction, and not its size. The other quantities are unchecked. No measured shift was compared for Sn.", "limits": "There is no silicon channel, gate metal or fixed charge, and the layer was put at the interface by hand. The potentials have no explicit long-range electrostatics. PET-MAD's energies favour large dipoles more than r²SCAN's do, so it probably exaggerates differences between layers. The slab's free faces can set its gap. The melt's height is fixed by an assumed volume for each oxide, which the added thickness mostly repeats.", "note": "This is one small glass. Its step scatters from glass to glass by 0.6 to 1.2 V, depending on the layer, so only the mean of many is a prediction. A state's shares are as the DFT code divides it among the atoms, and another division would give other shares.", "zero_of_the_shifts": "The blank only adds HfO₂ to HfO₂, which should shift nothing, yet its vacuum step lies 0.26 ± 0.05 V from that of the stack with no layer, for an unknown cause. So the zero of these shifts is unsure by about that much, and those from the blank were mostly more negative than the measured ones. This layer's mean shift is negative from the blank and positive from the stack with no layer, so the calculation doesn't show which way it moves a threshold.", "threshold_shift_of_all_cells_V": {"mean": -0.218, "standard_error": 0.074, "cells": 124, "mean_from_the_stack_with_no_layer": 0.048}, "r2SCAN": {"vacuum_step_hafnia_less_silica_eV": -0.948, "slab_gap_eV": 2.143, "highest_filled_state_shares": {"O": 0.96, "Si": 0.0, "Hf": 0.04, "Sn": 0.0, "La": 0.0}, "lowest_empty_state_shares": {"O": 0.6, "Si": 0.02, "Hf": 0.02, "Sn": 0.35, "La": 0.01}, "threshold_shift_V": -0.142, "largest_force_left_eV_per_angstrom": 0.244, "dopants": {"La": {"effective_coordination_number": 5.19, "oxygen_bond_angstrom": 2.432, "share_of_its_oxygens_on_Si": 0.33, "share_of_its_oxygens_on_Hf": 0.5}, "Sn": {"effective_coordination_number": 4.99, "oxygen_bond_angstrom": 2.038, "share_of_its_oxygens_on_Si": 0.24, "share_of_its_oxygens_on_Hf": 0.43}}, "Si_O_Si_bridges": 44, "oxygens_on_one_Si": 8, "O_O_bonds": 0}, "structure_from_the_learned_potentials": {"cell_angstrom": [10.5, 10.5, 29.0], "elements": "O O O Si O O Si Si O O O O O O Si O O Si Si O O O Si O O Si Si Si Si O O O Si Si O O O O O O O O O Si O Si O O O O O O Si Si Si O Si O Si O Si O O Si O Si Si O O O O O O O Hf Hf O O O Hf O O O Hf O Hf Hf O O O O Hf O Hf O O Hf O Hf O Hf O O Hf O Hf O O O O O O Hf O O O O Hf Hf Hf O O O O O Hf O Hf O O O Hf Hf Hf O O Hf O Hf O O O O O O O O O O O O Sn O O O La Sn La O Sn O O O O Sn Sn Sn", "tags": "01010100010011000111100111110000001010000111001100110011100000001111001121211112211112222111111121111222212212222111221122211112121121122122112111111111111111111111111", "positions_angstrom": [[1.491, 1.993, 8.629], [3.409, 5.407, 12.005], [9.067, 2.102, 5.124], [4.823, 9.173, 11.526], [9.126, 8.83, 7.281], [8.867, 4.457, 13.605], [10.117, 4.784, 8.005], [3.852, 3.66, 6.293], [1.049, 8.034, 7.348], [4.892, 8.68, 9.976], [8.272, 7.332, 5.281], [5.706, 0.946, 7.851], [7.295, 2.304, 9.322], [0.244, 10.142, 8.939], [5.2, 6.271, 6.907], [8.322, 10.027, 5.086], [3.523, 3.583, 7.853], [0.583, 1.071, 9.668], [8.742, 3.264, 14.811], [0.951, 6.121, 11.407], [8.942, 9.747, 12.121], [2.605, 4.09, 5.38], [10.39, 8.672, 8.284], [1.449, 0.852, 11.034], [9.999, 4.99, 9.585], [8.258, 2.442, 10.606], [7.614, 10.326, 11.371], [7.975, 5.089, 12.317], [1.323, 4.971, 5.755], [8.034, 4.657, 5.477], [4.728, 7.453, 5.901], [4.507, 6.543, 8.355], [7.152, 0.854, 8.602], [3.943, 8.838, 6.197], [2.715, 7.18, 9.93], [4.949, 4.838, 6.203], [2.223, 4.456, 9.862], [9.481, 3.463, 7.301], [6.614, 1.457, 5.405], [8.233, 0.871, 7.383], [0.058, 4.29, 5.015], [7.496, 10.213, 9.723], [8.495, 9.258, 15.199], [3.883, 7.868, 9.019], [1.112, 4.947, 7.383], [1.286, 8.006, 5.735], [9.747, 1.915, 10.152], [3.503, 2.246, 10.303], [4.82, 10.1, 5.77], [6.773, 6.34, 7.168], [8.065, 3.903, 11.218], [10.101, 7.664, 9.57], [9.26, 3.594, 5.684], [5.319, 1.043, 6.26], [2.695, 3.062, 9.144], [6.101, 0.336, 15.803], [2.957, 1.312, 11.562], [9.29, 6.03, 7.366], [9.034, 8.709, 5.657], [0.013, 8.662, 5.007], [8.076, 6.075, 6.284], [2.578, 8.879, 5.347], [1.52, 6.485, 5.258], [8.101, 0.973, 5.76], [6.327, 9.608, 12.013], [2.475, 5.784, 10.761], [10.074, 6.342, 10.508], [8.928, 6.277, 11.661], [3.565, 8.89, 7.776], [4.25, 2.17, 5.864], [3.87, 10.465, 11.623], [7.649, 1.413, 11.715], [6.854, 5.363, 23.286], [4.984, 5.456, 17.533], [4.142, 5.6, 23.386], [4.384, 9.225, 19.632], [2.406, 5.272, 18.074], [0.318, 10.234, 20.06], [7.521, 5.212, 18.22], [4.258, 1.698, 23.426], [8.166, 0.249, 23.428], [0.207, 7.273, 14.865], [1.955, 4.32, 15.701], [9.232, 9.064, 19.613], [2.401, 7.396, 16.688], [6.923, 7.291, 22.6], [1.36, 3.556, 21.817], [5.22, 7.313, 23.819], [10.44, 3.481, 23.406], [5.951, 0.09, 19.959], [5.221, 7.491, 15.013], [6.413, 3.824, 17.252], [2.706, 6.732, 14.22], [1.391, 0.228, 18.457], [8.266, 1.246, 21.068], [2.481, 8.96, 18.76], [9.516, 9.071, 23.221], [2.427, 6.58, 20.345], [3.9, 5.325, 19.613], [8.028, 7.484, 19.132], [0.781, 3.574, 17.344], [7.982, 8.049, 23.993], [8.269, 6.173, 21.455], [9.132, 5.1, 22.98], [5.649, 1.947, 21.993], [3.739, 2.256, 18.983], [2.672, 2.107, 22.344], [4.852, 5.388, 21.571], [10.456, 7.298, 20.043], [2.288, 5.013, 22.823], [2.936, 10.49, 23.585], [8.441, 9.004, 21.511], [6.344, 3.869, 21.838], [10.446, 1.664, 17.986], [3.284, 9.438, 21.293], [2.639, 3.713, 20.126], [10.215, 6.76, 23.466], [4.131, 8.927, 23.055], [6.448, 6.969, 18.055], [6.34, 0.538, 17.912], [4.589, 3.648, 23.9], [5.45, 0.008, 23.546], [7.977, 3.288, 22.884], [4.254, 0.334, 18.293], [10.258, 6.203, 17.64], [9.064, 5.603, 19.636], [7.934, 3.842, 20.406], [9.343, 1.792, 22.763], [4.916, 7.24, 19.409], [0.164, 0.343, 23.373], [2.446, 1.009, 19.969], [8.982, 2.184, 19.425], [6.786, 0.108, 21.92], [1.435, 7.179, 18.588], [10.1, 3.938, 18.95], [2.835, 7.341, 23.281], [1.645, 0.211, 21.852], [0.023, 8.874, 17.729], [1.252, 6.818, 22.074], [5.756, 8.762, 21.652], [0.162, 2.014, 21.193], [0.006, 5.094, 21.379], [0.794, 8.787, 22.189], [2.325, 2.159, 17.501], [3.25, 9.94, 15.416], [5.172, 3.664, 19.575], [4.34, 7.994, 12.457], [4.567, 4.835, 14.813], [6.021, 8.928, 17.613], [2.982, 1.983, 13.019], [7.432, 2.324, 18.134], [4.713, 6.27, 13.373], [10.008, 3.67, 15.755], [4.984, 2.425, 17.216], [0.813, 10.041, 14.427], [0.912, 5.203, 13.875], [6.453, 8.892, 15.535], [3.817, 1.509, 15.191], [6.544, 5.644, 12.698], [9.512, 7.664, 16.402], [7.327, 3.474, 15.535], [7.578, 7.216, 16.304], [9.027, 1.791, 14.195], [8.246, 10.478, 18.616], [3.383, 5.697, 16.175], [2.021, 8.483, 14.984], [9.494, 10.403, 13.906]]}, "structure_after_r2SCAN": {"cell_angstrom": [10.5, 10.5, 29.0], "elements": "O O O Si O O Si Si O O O O O O Si O O Si Si O O O Si O O Si Si Si Si O O O Si Si O O O O O O O O O Si O Si O O O O O O Si Si Si O Si O Si O Si O O Si O Si Si O O O O O O O Hf Hf O O O Hf O O O Hf O Hf Hf O O O O Hf O Hf O O Hf O Hf O Hf O O Hf O Hf O O O O O O Hf O O O O Hf Hf Hf O O O O O Hf O Hf O O O Hf Hf Hf O O Hf O Hf O O O O O O O O O O O O Sn O O O La Sn La O Sn O O O O Sn Sn Sn", "tags": "01010100010011000111100111110000001010000111001100110011100000001111001121211112211112222111111121111222212212222111221122211112121121122122112111111111111111111111111", "positions_angstrom": [[1.491, 1.993, 8.629], [3.543, 5.39, 11.813], [9.067, 2.102, 5.124], [4.862, 9.186, 11.49], [9.126, 8.83, 7.281], [8.781, 4.566, 13.426], [10.117, 4.784, 8.005], [3.852, 3.66, 6.293], [1.049, 8.034, 7.348], [4.948, 8.66, 9.948], [8.272, 7.332, 5.281], [5.706, 0.946, 7.851], [7.296, 2.311, 9.285], [0.222, 10.153, 8.908], [5.2, 6.271, 6.907], [8.322, 10.027, 5.086], [3.523, 3.583, 7.853], [0.57, 1.067, 9.647], [8.67, 3.358, 14.592], [0.982, 6.137, 11.349], [9.034, 9.835, 12.018], [2.605, 4.09, 5.38], [10.39, 8.672, 8.284], [1.464, 0.792, 10.977], [10.013, 4.99, 9.58], [8.246, 2.456, 10.573], [7.639, 10.343, 11.35], [7.909, 5.163, 12.147], [1.323, 4.971, 5.755], [8.034, 4.657, 5.477], [4.728, 7.453, 5.901], [4.507, 6.543, 8.355], [7.152, 0.854, 8.602], [3.943, 8.838, 6.197], [2.7, 7.214, 9.888], [4.949, 4.838, 6.203], [2.179, 4.459, 9.815], [9.481, 3.463, 7.301], [6.614, 1.457, 5.405], [8.233, 0.871, 7.383], [0.058, 4.29, 5.015], [7.494, 10.212, 9.711], [8.324, 9.51, 14.918], [3.9, 7.877, 9.011], [1.112, 4.947, 7.383], [1.286, 8.006, 5.735], [9.751, 1.928, 10.159], [3.51, 2.256, 10.255], [4.82, 10.1, 5.77], [6.773, 6.34, 7.168], [8.021, 3.946, 11.095], [10.116, 7.683, 9.559], [9.26, 3.594, 5.684], [5.319, 1.043, 6.26], [2.68, 3.067, 9.124], [5.932, 0.525, 15.413], [2.965, 1.294, 11.478], [9.29, 6.03, 7.366], [9.034, 8.709, 5.657], [0.013, 8.662, 5.007], [8.076, 6.075, 6.284], [2.578, 8.879, 5.347], [1.52, 6.485, 5.258], [8.101, 0.973, 5.76], [6.375, 9.587, 12.02], [2.501, 5.79, 10.684], [10.102, 6.357, 10.465], [8.923, 6.33, 11.569], [3.565, 8.89, 7.776], [4.25, 2.17, 5.864], [3.942, 10.497, 11.515], [7.607, 1.437, 11.675], [6.55, 5.582, 22.862], [4.705, 5.502, 17.306], [3.838, 5.82, 22.962], [3.977, 9.393, 19.122], [2.094, 5.386, 17.691], [-0.002, 10.476, 19.661], [7.263, 5.368, 17.723], [3.954, 1.917, 23.002], [7.862, 0.468, 23.004], [0.111, 7.54, 14.516], [1.858, 4.305, 15.382], [8.978, 9.22, 19.214], [2.303, 7.54, 16.394], [6.619, 7.51, 22.176], [1.056, 3.776, 21.393], [4.916, 7.532, 23.395], [10.136, 3.7, 22.982], [5.258, 0.649, 19.47], [5.12, 7.422, 14.947], [6.193, 3.975, 16.764], [2.626, 6.669, 13.999], [1.132, 0.42, 18.056], [7.924, 1.484, 20.659], [2.1, 9.09, 18.434], [9.212, 9.29, 22.798], [2.132, 6.679, 19.939], [3.638, 5.426, 19.247], [7.722, 7.648, 18.711], [0.687, 3.687, 17.11], [7.678, 8.268, 23.569], [7.965, 6.393, 21.031], [8.828, 5.319, 22.556], [5.345, 2.166, 21.569], [3.681, 2.241, 18.799], [2.368, 2.326, 21.92], [4.548, 5.607, 21.148], [10.178, 7.486, 19.653], [1.984, 5.232, 22.399], [2.633, 10.709, 23.162], [8.137, 9.223, 21.087], [6.04, 4.088, 21.414], [10.202, 1.848, 17.626], [2.978, 9.588, 20.874], [2.39, 3.798, 19.667], [9.911, 6.979, 23.042], [3.827, 9.146, 22.632], [6.17, 7.135, 17.596], [6.096, 0.723, 17.509], [4.285, 3.867, 23.477], [5.146, 0.227, 23.122], [7.673, 3.507, 22.46], [3.795, 0.33, 17.597], [10.004, 6.45, 17.218], [8.76, 5.781, 19.213], [7.726, 4.063, 19.973], [9.039, 2.011, 22.339], [4.595, 7.446, 18.925], [-0.14, 0.562, 22.949], [2.229, 1.095, 19.609], [8.737, 2.415, 19.042], [6.482, 0.327, 21.496], [1.158, 7.302, 18.209], [9.89, 4.153, 18.578], [2.531, 7.56, 22.858], [1.341, 0.43, 21.428], [-0.25, 9.122, 17.362], [0.948, 7.037, 21.65], [5.452, 8.981, 21.229], [-0.14, 2.236, 20.771], [-0.294, 5.307, 20.966], [0.49, 9.006, 21.765], [2.138, 2.224, 17.227], [3.527, 9.766, 14.642], [4.967, 3.805, 19.404], [4.344, 8.022, 12.413], [4.601, 4.842, 14.751], [5.8, 9.13, 17.238], [2.898, 1.983, 12.908], [7.237, 2.51, 17.689], [4.688, 6.249, 13.254], [9.86, 3.883, 15.556], [4.809, 2.525, 17.016], [0.831, 10.234, 14.531], [0.643, 5.306, 13.752], [6.178, 9.074, 15.164], [3.538, 1.48, 15.07], [6.494, 5.744, 12.504], [9.312, 7.929, 16.008], [7.179, 3.462, 15.131], [7.406, 7.447, 15.91], [9.164, 1.965, 13.929], [7.863, 10.626, 18.336], [3.197, 5.749, 15.896], [2.025, 8.53, 14.662], [9.561, 10.563, 13.787]]}, "run_times": ["melt and quench of 2 cells with the learned potential PET-MAD, 64 runs (167 atoms): 2,199 to 6,487 s each on 4 vCPUs (AMD EPYC, Intel Xeon).", "r²SCAN relaxation, 127 runs (167 atoms): 126 to 1,233 s each on 16 vCPUs (AMD EPYC, Intel Xeon).", "HSE06 single point, 4 runs (167 atoms): 661 to 1,401 s each on 16 vCPUs (AMD EPYC, Intel Xeon)."]}